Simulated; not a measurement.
{"formula": "La4InSbS9", "space_group": "P4_12_12", "property": "a calculation that gave no result", "of": "relaxed structure and ground state", "method": {"name": "BEEF-vdW", "program": "VASP 6.6.1", "in_general": "The crystal is relaxed with density functional theory in VASP, a plane-wave PAW code, using BEEF-vdW, a nonlocal van der Waals functional that was trained on molecules, solids and surfaces, with spin. DFT starts from a learned potential's guess (PET-MAD or PET-OMat) where that lies near the starting structure, and from the starting structure too where the guess goes far. A few collinear magnetic orders are tried wherever a moment survives, and the relaxation keeps the starting symmetry unless such an order lowers it. All this is at 0 K, for perfectly ordered crystals, without zero-point energy, spin–orbit coupling or a Hubbard U. VASP gives the energies, forces and stresses, and our own optimiser moves the atoms and the cell, with the stress corrected for the finite cutoff."}, "notes": ["Its times may leave out other runs that it had begun."], "structure": {"relaxed_in": null, "starting_structure": "a measured one from the Crystallography Open Database", "before_relaxation": {"space_group": "P4_12_12", "cell": {"a": 10.273, "c": 28.312}, "sites": [["La", "8b", 0.003, 0.2319, 0.1991], ["La", "8b", 0.0104, 0.3518, 0.0524], ["La", "8b", 0.0558, 0.729, 0.9082], ["La", "8b", 0.0597, 0.2759, 0.9116], ["In", "8b", 0.0129, 0.7966, 0.0472], ["Sb", "8b", 0.0072, 0.1386, 0.6942], ["S", "4a", 0.1834, 0.1834, 0], ["S", "4a", 0.8107, 0.8107, 0], ["S", "8b", 0.002, 0.6059, 0.0987], ["S", "8b", 0.0032, 0.4964, 0.7182], ["S", "8b", 0.0053, 0.986, 0.1022], ["S", "8b", 0.0075, 0.1763, 0.7883], ["S", "8b", 0.017, 0.8143, 0.8001], ["S", "8b", 0.1757, 0.7026, 0.6264], ["S", "8b", 0.1895, 0.2988, 0.1275], ["S", "8b", 0.194, 0.7945, 0.5035]]}}, "notes_on_the_results": {"notes": ["It was stopped before it finished."]}, "run_times": {"this_calculation": ["The learned potential PET-MAD, first guess at the structure, which DFT may not use (120 atoms): 14 s on 4 vCPUs (Intel Xeon).", "VASP, BEEF-vdW single point (120 atoms, 4 k-points, spin-polarised, light settings): 3.6 h on 32 vCPUs (Intel Xeon).", "The learned potential PET-OMat, finite-difference Hessian to precondition DFT's relaxation (120 atoms): 38 s on 4 vCPUs (AMD EPYC).", "VASP, BEEF-vdW relaxation, unfinished (120 atoms, 4 k-points): 10 h on 32 vCPUs (Intel Xeon).", "Together these used 434 vCPU-hours."]}}